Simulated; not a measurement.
{"formula": "TiNb14V", "space_group": "P4/mmm", "property": "magnetic ground state among collinear orders", "method": {"name": "r²SCAN", "program": "dft", "known_error": "On metals of V to Ni other than oxides and halides in our tests, it told rightly whether a magnet has a net moment or is an antiferromagnet in 82 of 96, made strong magnets' net moments 14% too large on average, and gave moments to 13 of 22 that have no magnetic order. Its competing phases and elements may have used any of our builds. Put on one zero, their energies agreed within 0.13 meV per atom in nine of ten, but about one magnetic run in fifty ended in another state."}, "notes": ["The moments are spins alone, and a site's is that within a sphere whose radius is about 0.4 of its atom's shortest bond.", "A label such as Nb5 counts that element's sites, in the structure's order.", "Plain r²SCAN's moments in the antiferromagnetic metals that we tested were about right where the measured ones are large, but 1 to 2 μB too high where those are about 2 μB or less. Plain r²SCAN also gives moments, small or large, to many metals that have no magnetic order."], "caution": "Some of these results are doubtful; see the notes after them.", "values": {"magnetic_order": "antiferromagnetic", "kind_of_order_is_decided_in_this_method": true, "net_moment_μB_per_formula_unit": 0.0, "site_moments_μB": {"Nb5": [0.09, -0.09], "V": [1.75, -1.75]}, "list_of_orders": [{"order": "the ground state's order (spins opposed in all of the V–V pairs at 6.55 Å and all at 6.59 Å)", "energy_meV_per_magnetic_atom": -96}, {"order": "spins opposed in half of the Ti–V pairs at 4.66 Å, all of the V–V pairs at 6.55 Å and half at 6.59 Å (0.3 μB on Ti)", "energy_meV_per_magnetic_atom": -42}, {"order": "spins opposed in none of the V–V pairs at 6.55 Å and all at 6.59 Å (0.1 μB on Ti)", "energy_meV_per_magnetic_atom": -28}, {"order": "parallel spins (0.6 μB on Ti)", "energy_meV_per_magnetic_atom": 0}]}, "structure": {"cell": {"a": 6.585, "c": 6.555}, "sites": [["Ti", "1a", 0, 0, 0], ["Nb", "1b", 0, 0, 0.5], ["Nb", "1d", 0.5, 0.5, 0.5], ["Nb", "2e", 0, 0.5, 0.5], ["Nb", "2f", 0, 0.5, 0], ["Nb", "8r", 0.252, 0.252, 0.2495], ["V", "1c", 0.5, 0.5, 0]], "relaxed_in": "r²SCAN", "starting_structure": "a calculated one from the Alexandria database"}, "ground_state": {"method": "r²SCAN", "program": "dft", "energy_above_hull_meV_per_atom": 22}, "notes_on_the_results": {"notes": ["By their coarse meshes of k-points, the list's energies can be several meV off.", "Spins are opposed in all of the V–V pairs at 6.56 Å and in all at 6.58 Å. The spins form alternating (111) layers, 3.8 Å apart.", "This is the lowest state found from ten collinear starts. The list's distances and energies, per V, are from rougher runs with fewer k-points, on the structure relaxed from parallel spins. With the two compared states relaxed and with the full k-points, this state lies 97 meV per V below parallel spins. The list leaves out further states, from −27 up."]}}